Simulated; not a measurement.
{"case": "P in place of Ge at the interface of NiGe(212) on Ge(001)", "method": "The results below are calculated by density functional theory, and not measured. Each follows the name of its functional. The learned potential PET-MAD relaxed 280 starting structures. From its lowest, undistorted sites and displacements of the best, r²SCAN in our DFT code (PAW, 500 eV, Gaussian smearing of 0.1 eV) relaxed 22 to 0.02 eV/Å on a shifted 3×3 k-mesh, and gave the listed sites' values on 6×5. The slab has a dipole correction. Its two ends are held, at the distance that PET-MAD's relaxation or else the clean cell gave, unless r²SCAN's stress across it was over 0.3 GPa and so reset that. HSE06, also in our DFT code, ran on the whole cell at r²SCAN's structures. Its value is its difference from r²SCAN on 2×2, added to r²SCAN's. Taking that on 2×2 with another shift instead moves the energies and shifts that are given by up to 0.03 eV. For 3 of HSE06's sites our DFT code warned that a state with a gap or unpaired electrons might lie lower, which wasn't pursued. Band edges are the bulk crystal's in the same functional, placed in the cell by the potential at its atoms. For the lower density, only each region's lowest site, and any undistorted rival of a distorted one, were relaxed again by r²SCAN in a wider cell, with spin where they had it and values on 2×4. The meshes leave a change of under about 0.03 eV between the densities unresolved. A site has spin only where a moment is given. Nothing has spin–orbit coupling.", "check_against_measurements": "This method failed its check against measurements: r²SCAN missed 14 segregation and partition energies at silicides and germanides by 0.46 eV (root mean square), against 0.28 eV for guessing zero, though nearly all of those rest on one study each and about half weren't at equilibrium. Its shifts at the lowest site missed 22 measured changes in the effective barrier, mostly at unknown densities of dopant, by 0.26 eV, against 0.29 eV for guessing no change, and had the right sign for only 11 of the 15 that were 0.1 eV or more. No measurement tested the segregation energy from the semiconductor's interior, which site is lowest, the barriers themselves, or any value in HSE06 or at the lower density.", "numerical_checks": "In 24 cases at contacts, r²SCAN single points in VASP came within 0.08 eV of our DFT code's for one segregation energy each and any shift, and a finer k-mesh moved those by up to 0.04 eV. A longer search found no lower site for that energy but for a form of Se in Si that only a dense sheet can take. A slab thinner by a fifth moved four dopants' energies at one contact by up to 0.07 eV from the semiconductor's interior and 0.13 eV from the metal's.", "limits": "This is one ordered interface at 0 K, with one dopant atom in each cell. It has no steps, dislocations, vacancies, clusters or second phases, which can dominate a real sample, and nothing tests whether so much of the dopant would dissolve.", "interface": "Calculated figures here are r²SCAN's, unless another method is named. NiGe (MnP type, space group Pnma, with a = 5.31, b = 3.45 and c = 5.80 Å before straining) is laid with its (212) face on Ge(001), and its [−1 0 1] direction along the semiconductor's [1 −1 0]. The semiconductor has r²SCAN's own lattice, and the contact is strained to fit it, by +2.1% along that direction and +1.1% across it, with a shear strain of 2.2%. That leaves it under a mean tension of 3.5 GPa, which a relaxed film lacks. That stress lowers a dopant's energy inside the contact by about 0.11 eV for each 5 Å³ that it adds, and does the opposite for one that shrinks the crystal. This orientation was picked because it fits a small cell, and needn't be the one in which a real film grows. The Ge ends in a plane of 3 Ge (a whole one has 4), with 1 bond between those atoms. The next plane has 1 Ni, and the one over it 4 Ni and 4 Ge. At the interface, 1 Ni lies off the contact's own sites, and is counted with it. The bonds from the semiconductor to the contact, up to 1.2 times the sum of the covalent radii, are 10 Ge–Ni of 2.33 to 2.55 Å and 3 Ge–Ge of 2.63 to 2.83 Å. The slab has 30 Å of the semiconductor under 17 Å of the contact. The contact's far face is held on the strained crystal's sites, and is bare. Hydrogen closes every bond of the semiconductor's far face. The learned potential PET-MAD searched over where each crystal ends and how the two lie, with single atoms of Ni and Ge added or removed, and r²SCAN relaxed 10 of its lowest structures. The lowest of those was taken. Short anneals with that potential then found no lower arrangement of the same atoms. The search may have missed a lower structure, and kept only abrupt ones, so any mixing or further reaction of the two crystals is left out. The structure wasn't compared with a measured one.", "definitions": "The segregation energy is that of the cell with P on the lowest site found at the interface, less that with it on the lowest found in one side's interior, both in place of Ge. It is negative where the dopant prefers the interface, which reaches from about 3.6 Å under the boundary to 3.9 Å over it. The boundary is the height at which Ge, below, meets NiGe. The energies in sites count from that lowest site at the interface. Every cell is neutral and has one dopant, so in an interior too the dopants form a sheet. Its carriers can pass to the other side, 1 to 2 nm away, so that reference isn't a bulk crystal's at a set Fermi level. The shift is the doped cell's barrier for electrons less the clean cell's, from the electrostatic potential at the deep atoms of each side, so that it includes any band bending in the first 1 to 2 nm. The barrier for holes changes by as much the other way. A barrier lies between the Fermi level and a band edge of bulk Ge, and is negative where the Fermi level is in that band. P was also tried in place of Ni or as an interstitial, with DFT only where the potential put that near the lowest. Sites that replace different atoms are compared at the chemical potentials that the crystals Ge and NiGe set.", "warnings": ["HSE06 had a coarse k-mesh here, on which other contacts' shifts were up to about 0.1 eV off.", "In r²SCAN the fit leaves NiGe under a mean tension of 3.5 GPa, which can move a misfitting dopant's energy there by tenths of an eV from a relaxed film's.", "Some of these results are doubtful; see the notes after them."], "dopant_density_in_1e14_per_cm2": 1.55, "segregation_energy_eV": {"from the interior of Ge": {"r2SCAN": -1.24, "HSE06": -1.16}, "from the interior of NiGe": {"r2SCAN": -0.23, "HSE06": -0.23}}, "electron_barrier_shift_eV": {"r2SCAN": -0.01, "HSE06": -0.02}, "lowest_site_at_the_interface": {"relaxed_in": "r2SCAN", "place": "the second atomic layer of NiGe", "sort": "in place of Ge", "height_over_the_boundary_A": 1.4, "neighbours": "6 Ni at 2.15 to 2.33 Å", "replaces_atom": 103, "largest_move_of_another_atom_A": 0.7}, "partition_energy_eV": {"inside NiGe less inside Ge": {"r2SCAN": -1.01, "HSE06": -0.94}}, "barriers_eV": {"r2SCAN": {"clean": {"for electrons": 0.35, "for holes": 0.01}, "doped": {"for electrons": 0.34, "for holes": 0.02}}, "HSE06": {"clean": {"for electrons": 0.61, "for holes": 0.13}, "doped": {"for electrons": 0.59, "for holes": 0.15}}}, "at_a_lower_density_in_r2SCAN": {"dopant_density_in_1e14_per_cm2": 0.78, "segregation_energy_eV": {"from the interior of Ge": -1.12, "from the interior of NiGe": -0.19}, "electron_barrier_shift_eV": -0.01, "neighbours_at_the_interface": "6 Ni at 2.16 to 2.34 Å"}, "sites": [{"relaxed_in": "r2SCAN", "place": "the interior of Ge", "sort": "in place of Ge", "height_over_the_boundary_A": -15.7, "neighbours": "4 Ge at 2.43 to 2.45 Å", "replaces_atom": 40, "counts_as_the_interface": false, "energy_eV": {"r2SCAN": 1.24, "HSE06": 1.16}, "raises_the_upper_ends_levels_against_the_lowers_by_eV": {"r2SCAN": 0.65}}, {"relaxed_in": "r2SCAN", "place": "the seventh atomic layer of Ge", "sort": "in place of Ge", "height_over_the_boundary_A": -8.6, "neighbours": "4 Ge at 2.41 to 2.44 Å", "replaces_atom": 75, "counts_as_the_interface": false, "energy_eV": {"r2SCAN": 1.05}, "raises_the_upper_ends_levels_against_the_lowers_by_eV": {"r2SCAN": 0.58}}, {"relaxed_in": "r2SCAN", "place": "the third atomic layer of Ge", "sort": "in place of Ge", "height_over_the_boundary_A": -3.0, "neighbours": "4 Ge at 2.40 to 2.47 Å", "replaces_atom": 79, "counts_as_the_interface": true, "energy_eV": {"r2SCAN": 0.53, "HSE06": 0.41}, "electron_barrier_shift_eV": {"r2SCAN": -0.33, "HSE06": -0.39}}, {"relaxed_in": "r2SCAN", "place": "the first atomic layer of Ge", "sort": "in place of Ge", "height_over_the_boundary_A": -0.3, "neighbours": "2 Ni at 2.26 to 2.30 Å and 3 Ge at 2.42 to 2.47 Å", "replaces_atom": 95, "counts_as_the_interface": true, "energy_eV": {"r2SCAN": 0.16}, "electron_barrier_shift_eV": {"r2SCAN": -0.09}}, {"relaxed_in": "r2SCAN", "place": "the second atomic layer of NiGe", "sort": "in place of Ge", "height_over_the_boundary_A": 1.4, "neighbours": "6 Ni at 2.15 to 2.33 Å", "replaces_atom": 103, "largest_move_of_another_atom_A": 0.7, "counts_as_the_interface": true, "energy_eV": {"r2SCAN": 0.0, "HSE06": 0.0}, "electron_barrier_shift_eV": {"r2SCAN": -0.01, "HSE06": -0.02}}, {"relaxed_in": "r2SCAN", "place": "the third atomic layer of NiGe", "sort": "in place of Ge", "height_over_the_boundary_A": 3.1, "neighbours": "6 Ni at 2.18 to 2.50 Å", "replaces_atom": 109, "counts_as_the_interface": true, "energy_eV": {"r2SCAN": 0.21}, "electron_barrier_shift_eV": {"r2SCAN": -0.02}}, {"relaxed_in": "r2SCAN", "place": "the third atomic layer of NiGe", "sort": "in place of Ge", "height_over_the_boundary_A": 3.6, "neighbours": "6 Ni at 2.24 to 2.37 Å", "replaces_atom": 108, "counts_as_the_interface": true, "energy_eV": {"r2SCAN": 0.24}, "electron_barrier_shift_eV": {"r2SCAN": -0.01}}, {"relaxed_in": "r2SCAN", "place": "the interior of NiGe", "sort": "in place of Ge", "height_over_the_boundary_A": 7.6, "neighbours": "6 Ni at 2.22 to 2.41 Å", "replaces_atom": 135, "counts_as_the_interface": false, "energy_eV": {"r2SCAN": 0.23, "HSE06": 0.23}}, {"relaxed_in": "r2SCAN", "place": "the interior of NiGe", "sort": "in place of Ge", "height_over_the_boundary_A": 8.1, "neighbours": "6 Ni at 2.19 to 2.46 Å", "replaces_atom": 136, "counts_as_the_interface": false, "energy_eV": {"r2SCAN": 0.24}}], "change_in_an_electrons_potential_energy": {"about": "In r²SCAN, with the dopant on that lowest site: the median over the other atoms in slices of 4 Å, against the deep atoms of Ge.", "height_over_the_boundary_A": [-29, -26, -22, -19, -14, -10, -6, -2, 2, 6, 10, 14, 17], "eV": [0.0, 0.0, 0.0, 0.0, 0.0, 0.0, 0.0, -0.01, -0.07, 0.01, 0.01, 0.01, 0.01]}, "structures": {"about": "Cartesian positions in Å, both relaxed in r²SCAN. The doped one has the lowest site at the interface, and began from PET-MAD's relaxed structure. Atoms count from 1.", "cell": [[-8.0261, 0.0, 0.0], [-4.013, -8.0261, 0.0], [0.0, 0.0, 61.3178]], "boundary_z": 37.63, "held_atoms": [1, 2, 8, 9, 15, 16, 22, 23, 29, 30, 31, 32, 33, 34, 35, 36, 161, 164, 165, 169, 170, 171, 172, 173, 174, 175, 176], "clean": ["Ge -8.327 -8.018 7.884", "Ge -7.975 -6.011 9.213", "Ge -1.960 -1.998 10.627", "Ge -6.022 -8.018 12.041", "Ge -8.028 -4.005 13.458", "Ge -8.022 -1.999 14.876", "Ge -6.016 -6.011 16.294", "Ge -4.314 -8.018 7.884", "Ge -3.962 -6.011 9.213", "Ge -5.973 -1.998 10.627", "Ge -10.035 -8.018 12.041", "Ge -4.015 -4.005 13.458", "Ge -4.009 -1.999 14.876", "Ge -10.029 -6.011 16.294", "Ge -4.315 -4.005 7.884", "Ge -3.962 -1.998 9.213", "Ge -9.986 -6.011 10.627", "Ge -2.009 -4.005 12.041", "Ge -8.028 -8.018 13.458", "Ge -8.022 -6.012 14.875", "Ge -2.003 -1.999 16.295", "Ge -8.328 -4.005 7.884", "Ge -7.975 -1.998 9.213", "Ge -5.973 -6.011 10.627", "Ge -6.022 -4.005 12.041", "Ge -4.015 -8.018 13.458", "Ge -4.009 -6.012 14.875", "Ge -6.016 -1.999 16.295", "H -9.834 -8.018 7.622", "H -7.677 -8.018 6.501", "H -11.690 -8.018 6.501", "H -5.821 -8.017 7.622", "H -5.822 -4.005 7.623", "H -3.665 -4.005 6.501", "H -9.835 -4.005 7.624", "H -7.679 -4.005 6.500", "Ge -6.015 -4.005 17.713", "Ge -4.008 -8.018 19.131", "Ge -4.008 -6.013 20.551", "Ge -6.014 -1.999 21.969", "Ge -10.027 -8.019 23.389", "Ge -4.007 -4.003 24.806", "Ge -4.011 -2.003 26.234", "Ge -10.023 -6.007 27.647", "Ge -1.994 -4.003 29.072", "Ge -8.004 -8.020 30.460", "Ge -2.002 -4.006 17.713", "Ge -8.022 -8.018 19.131", "Ge -8.021 -6.012 20.551", "Ge -2.001 -1.997 21.968", "Ge -6.014 -8.020 23.393", "Ge -8.021 -4.004 24.802", "Ge -8.017 -2.002 26.226", "Ge -6.014 -6.004 27.632", "Ge -6.019 -4.021 29.079", "Ge -4.020 -8.000 30.472", "Ge -6.015 -8.018 17.712", "Ge -8.022 -4.006 19.133", "Ge -8.021 -1.998 20.549", "Ge -6.015 -6.014 21.972", "Ge -6.013 -4.005 23.386", "Ge -4.005 -8.019 24.811", "Ge -4.002 -6.007 26.223", "Ge -6.019 -2.006 27.660", "Ge -10.029 -8.014 29.065", "Ge -4.002 -4.009 30.489", "Ge -10.028 -8.018 17.712", "Ge -4.009 -4.006 19.133", "Ge -4.008 -1.998 20.549", "Ge -10.028 -6.012 21.971", "Ge -2.002 -4.002 23.385", "Ge -8.023 -8.022 24.812", "Ge -8.023 -6.008 26.220", "Ge -1.996 -2.002 27.644", "Ge -6.009 -8.009 29.038", "Ge -8.023 -4.017 30.513", "Ge -8.034 -6.051 31.919", "Ge -1.992 -2.015 33.305", "Ge -2.011 0.002 34.707", "Ge -7.992 -3.668 36.175", "Ge -8.164 -0.377 36.301", "Ge -4.005 -6.008 31.919", "Ge -6.003 -1.899 33.290", "Ge -6.072 -0.025 34.925", "Ge -4.024 -4.022 35.978", "Ge -3.429 -2.050 37.419", "Ge -3.994 -1.988 31.882", "Ge -10.035 -6.097 33.370", "Ge -9.957 -4.063 34.710", "Ge -7.950 -7.972 36.207", "Ge -7.044 -6.281 37.838", "Ge -8.019 -1.973 31.887", "Ge -6.021 -5.994 33.326", "Ge -6.053 -3.903 34.651", "Ge -4.537 -5.991 37.373", "Ni -3.204 -5.627 39.341", "Ni -7.289 -4.038 38.423", "Ni -4.328 -7.911 38.760", "Ni -4.584 -1.475 39.584", "Ge -2.176 -1.241 39.582", "Ge -4.894 -3.820 39.074", "Ge -9.565 -4.264 38.578", "Ge -6.861 -1.760 38.917", "Ni -7.002 -0.674 40.966", "Ni -7.122 -7.166 40.094", "Ni -8.598 -2.871 40.408", "Ni -4.529 -4.414 41.367", "Ge -10.191 -4.484 41.231", "Ge -4.729 -6.772 40.774", "Ge -9.454 -7.114 40.092", "Ge -6.961 -4.830 40.625", "Ni -6.887 -3.663 42.636", "Ni -2.888 -2.164 41.725", "Ni -8.452 -5.973 42.143", "Ni -4.403 -7.430 43.036", "Ge -10.069 -7.528 42.881", "Ge -8.555 -1.749 42.454", "Ge -5.249 -2.107 41.848", "Ge -6.780 -7.850 42.342", "Ni -2.790 -5.189 43.443", "Ge -5.151 -5.120 43.577", "Ni -8.927 -2.122 37.745", "Ni -6.776 -6.695 44.350", "Ni -4.292 -0.951 43.841", "Ni -8.276 -2.455 44.701", "Ge -5.925 -2.504 44.584", "Ge -8.430 -4.795 44.142", "Ge -2.634 -2.848 44.004", "Ni -2.655 -1.679 46.018", "Ni -6.696 -0.182 45.124", "Ni -4.187 -3.954 45.522", "Ni -8.161 -5.463 46.401", "Ge -5.807 -5.525 46.289", "Ge -8.330 -7.805 45.856", "Ge -1.021 -0.128 45.258", "Ge -10.541 -5.875 45.690", "Ni -2.521 -4.713 47.698", "Ni -6.574 -3.202 46.813", "Ni -4.065 -6.998 47.196", "Ni -4.039 -0.470 48.115", "Ge -1.688 -0.535 47.999", "Ge -4.190 -2.807 47.545", "Ge -8.928 -3.136 46.936", "Ge -6.416 -0.868 47.391", "Ni -10.414 -7.730 49.405", "Ni -6.454 -6.233 48.504", "Ni -7.957 -1.975 48.898", "Ni -3.908 -3.528 49.793", "Ge -9.568 -3.552 49.637", "Ge -4.073 -5.838 49.193", "Ge -8.797 -6.158 48.640", "Ge -6.293 -3.890 49.076", "Ni -6.317 -2.745 51.091", "Ni -2.323 -1.271 50.255", "Ni -7.833 -4.985 50.593", "Ni -3.788 -6.484 51.423", "Ge -9.451 -6.551 51.407", "Ge -7.968 -0.801 50.918", "Ge -4.679 -1.190 50.347", "Ge -6.164 -6.933 50.762", "Ni -6.199 -5.740 52.740", "Ni -2.194 -4.256 51.807", "Ni -7.706 -8.019 52.254", "Ni -7.701 -1.494 53.126", "Ge -5.348 -1.563 53.013", "Ge -7.874 -3.815 52.664", "Ge -4.553 -4.171 52.068", "Ge -1.996 -1.959 52.549", "Ni -2.071 -0.742 54.432", "Ni -10.135 -7.265 53.550", "Ni -3.611 -3.020 53.935", "Ni -7.586 -4.522 54.818", "Ge -5.234 -4.591 54.704", "Ge -7.746 -6.860 54.256", "Ge -4.461 -7.197 53.663", "Ge -9.975 -4.928 54.111"], "doped": ["Ge -8.327 -8.018 7.854", "Ge -7.975 -6.011 9.183", "Ge -1.958 -1.992 10.599", "Ge -6.014 -8.010 12.015", "Ge -8.018 -3.992 13.434", "Ge -8.007 -1.984 14.854", "Ge -5.999 -5.991 16.275", "Ge -4.314 -8.018 7.854", "Ge -3.962 -6.011 9.184", "Ge -5.971 -1.992 10.599", "Ge -10.027 -8.010 12.015", "Ge -4.005 -3.992 13.434", "Ge -3.994 -1.984 14.854", "Ge -10.012 -5.991 16.274", "Ge -4.315 -4.005 7.854", "Ge -3.962 -1.998 9.184", "Ge -9.984 -6.005 10.599", "Ge -2.000 -3.997 12.015", "Ge -8.018 -8.005 13.434", "Ge -8.007 -5.997 14.853", "Ge -1.986 -1.979 16.275", "Ge -8.328 -4.005 7.854", "Ge -7.975 -1.998 9.183", "Ge -5.971 -6.005 10.599", "Ge -6.014 -3.997 12.015", "Ge -4.005 -8.005 13.434", "Ge -3.994 -5.997 14.853", "Ge -5.999 -1.979 16.275", "H -9.834 -8.018 7.592", "H -7.677 -8.018 6.471", "H -11.690 -8.018 6.471", "H -5.821 -8.017 7.592", "H -5.822 -4.005 7.593", "H -3.665 -4.005 6.471", "H -9.835 -4.005 7.594", "H -7.679 -4.004 6.470", "Ge -5.993 -3.984 17.695", "Ge -3.985 -7.991 19.115", "Ge -3.979 -5.984 20.538", "Ge -5.984 -1.964 21.957", "Ge -9.991 -7.983 23.379", "Ge -3.970 -3.959 24.799", "Ge -3.969 -1.958 26.231", "Ge -9.981 -5.961 27.640", "Ge -1.945 -3.957 29.066", "Ge -7.957 -7.959 30.457", "Ge -1.980 -3.984 17.695", "Ge -7.998 -7.990 19.116", "Ge -7.992 -5.983 20.538", "Ge -1.970 -1.962 21.956", "Ge -5.978 -7.984 23.382", "Ge -7.984 -3.962 24.796", "Ge -7.976 -1.958 26.221", "Ge -5.971 -5.954 27.627", "Ge -5.973 -3.968 29.076", "Ge -3.973 -7.944 30.483", "Ge -5.993 -7.996 17.695", "Ge -7.998 -3.978 19.117", "Ge -7.992 -1.969 20.535", "Ge -5.984 -5.979 21.960", "Ge -5.978 -3.968 23.377", "Ge -3.968 -7.977 24.802", "Ge -3.962 -5.963 26.216", "Ge -5.977 -1.955 27.657", "Ge -9.986 -7.962 29.066", "Ge -3.952 -3.958 30.481", "Ge -10.006 -7.996 17.694", "Ge -3.985 -3.979 19.117", "Ge -3.979 -1.969 20.535", "Ge -9.997 -5.977 21.960", "Ge -1.966 -3.965 23.376", "Ge -7.985 -7.981 24.804", "Ge -7.981 -5.967 26.214", "Ge -1.953 -1.952 27.643", "Ge -5.960 -7.955 29.039", "Ge -7.976 -3.962 30.512", "Ge -7.978 -5.992 31.924", "Ge -1.953 -1.953 33.316", "Ge -1.957 0.063 34.733", "Ge -7.942 -3.490 36.182", "Ge -8.065 -0.387 36.266", "Ge -3.955 -5.943 31.930", "Ge -5.938 -1.857 33.267", "Ge -6.003 0.024 34.877", "Ge -3.978 -4.006 36.017", "Ge -3.456 -1.974 37.428", "Ge -3.935 -1.933 31.866", "Ge -9.977 -6.018 33.374", "Ge -9.911 -3.987 34.738", "Ge -7.920 -7.884 36.210", "Ge -7.044 -6.204 37.883", "Ge -7.975 -1.921 31.895", "Ge -5.970 -5.930 33.345", "Ge -5.996 -3.832 34.667", "Ge -4.551 -6.014 37.391", "Ni -3.237 -5.536 39.333", "Ni -7.302 -3.921 38.436", "Ni -3.608 -7.870 38.622", "Ni -4.739 -1.468 39.555", "Ge -2.293 -1.224 39.613", "Ge -4.919 -3.796 39.064", "Ge -9.581 -4.193 38.569", "P -6.960 -1.837 39.090", "Ni -7.025 -0.738 40.966", "Ni -7.181 -7.163 40.100", "Ni -8.607 -2.828 40.407", "Ni -4.571 -4.466 41.359", "Ge -10.212 -4.478 41.231", "Ge -4.762 -6.852 40.637", "Ge -9.526 -7.096 40.028", "Ge -6.989 -4.839 40.622", "Ni -6.908 -3.689 42.648", "Ni -2.909 -2.195 41.754", "Ni -8.493 -5.994 42.117", "Ni -4.435 -7.427 42.973", "Ge -10.096 -7.553 42.865", "Ge -8.588 -1.752 42.480", "Ge -5.256 -2.148 41.870", "Ge -6.818 -7.870 42.340", "Ni -2.818 -5.213 43.427", "Ge -5.175 -5.145 43.575", "Ni -8.907 -1.983 37.873", "Ni -6.789 -6.723 44.348", "Ni -4.313 -0.973 43.846", "Ni -8.297 -2.480 44.707", "Ge -5.945 -2.528 44.594", "Ge -8.451 -4.825 44.128", "Ge -2.653 -2.880 44.022", "Ni -2.663 -1.691 46.016", "Ni -6.705 -0.203 45.119", "Ni -4.205 -3.981 45.525", "Ni -8.182 -5.477 46.396", "Ge -5.827 -5.547 46.286", "Ge -8.343 -7.821 45.856", "Ge -1.025 -0.143 45.235", "Ge -10.556 -5.894 45.682", "Ni -2.528 -4.729 47.694", "Ni -6.585 -3.225 46.817", "Ni -4.076 -7.013 47.191", "Ni -4.047 -0.484 48.115", "Ge -1.697 -0.547 47.995", "Ge -4.197 -2.823 47.544", "Ge -8.938 -3.149 46.941", "Ge -6.424 -0.885 47.389", "Ni -10.419 -7.743 49.404", "Ni -6.465 -6.245 48.502", "Ni -7.965 -1.983 48.897", "Ni -3.913 -3.540 49.793", "Ge -9.576 -3.562 49.634", "Ge -4.080 -5.852 49.188", "Ge -8.805 -6.170 48.639", "Ge -6.298 -3.901 49.081", "Ni -6.321 -2.750 51.093", "Ni -2.327 -1.280 50.254", "Ni -7.837 -4.992 50.594", "Ni -3.792 -6.490 51.419", "Ge -9.456 -6.556 51.404", "Ge -7.973 -0.807 50.917", "Ge -4.681 -1.198 50.347", "Ge -6.168 -6.937 50.762", "Ni -6.199 -5.740 52.740", "Ni -2.196 -4.260 51.806", "Ni -7.708 -8.021 52.253", "Ni -7.701 -1.494 53.126", "Ge -5.348 -1.563 53.013", "Ge -7.878 -3.817 52.664", "Ge -4.553 -4.174 52.069", "Ge -1.997 -1.961 52.550", "Ni -2.071 -0.742 54.432", "Ni -10.135 -7.265 53.550", "Ni -3.611 -3.020 53.936", "Ni -7.586 -4.522 54.818", "Ge -5.234 -4.591 54.704", "Ge -7.746 -6.860 54.256", "Ge -4.461 -7.197 53.663", "Ge -9.975 -4.928 54.112"]}, "notes_on_the_results": {"warnings": ["In r²SCAN the Fermi level of the clean and doped cells lies at or past a band edge of Ge. Carriers then limit the shift, which depends on the method's gap and the slab's thickness.", "In r²SCAN a site about halfway to the interior of Ge differs from the like site there by −0.19 eV, so that reference depends on its depth or its neighbours."]}, "run_times": ["r²SCAN relaxation in our DFT code, 24 runs (176 atoms): 622 to 1,314 s each on 16 vCPUs (AMD EPYC).", "search of the dopant's sites with the learned potential PET-MAD (176 atoms): 784 s on 16 vCPUs (AMD EPYC).", "r²SCAN single point in our DFT code, 18 runs (176 to 352 atoms): 262 to 685 s each on 32 vCPUs (AMD EPYC).", "HSE06 single point in our DFT code, 10 runs (176 atoms): 413 to 719 s each on 32 vCPUs (AMD EPYC).", "r²SCAN single point in our DFT code, 10 runs (176 atoms): 167 to 266 s each on 16 vCPUs (AMD EPYC, Intel Xeon).", "r²SCAN relaxation in our DFT code, 5 runs (352 atoms): 425 to 977 s each on 60 vCPUs (Intel Xeon).", "r²SCAN band edges of a bulk crystal in our DFT code, 2 runs (2 atoms): 6 to 7 s each on 16 vCPUs (AMD EPYC).", "HSE06 band edges of a bulk crystal in our DFT code (2 atoms): 9 s on 16 vCPUs (AMD EPYC)."]}